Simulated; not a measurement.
{"formula": "CaCoNiSi2", "space_group": "I-4m2", "property": "surface energy and work function", "of": {"face": "(0 0 1)", "termination": "half a plane of Ca, with Si at 1.28 Å beneath it as cut"}, "method": {"name": "r²SCAN on a slab", "program": "dft", "known_error": "In our r²SCAN tests on four faces of Fe and Ni, work functions were 0.25 to 1.0 eV too low, and Fe's mean surface energy matched measurement; other magnets' are untested."}, "notes": ["The slab was started in the crystal's magnetic order, and no other was tried at the face.", "The surface stress is rough: in our test on one face of a metal, it went from 0.8 to 1.9 N/m with the mesh and the thickness.", "The moments are sizes, for each element's outermost atoms, however deep those lie. Each is within a sphere whose radius is about 0.4 of its atom's shortest bond, so a change in that bond at the face changes the value by that alone.", "The cut leaves half of one plane on each side, and a face that ends in a whole plane can have very different values.", "The cut breaks 25.9 Ca–Si (3.06 Å), 13.0 Ca–Co (3.13 Å), 13.0 Ca–Ni (3.13 Å) and 6.5 Si–Si (2.56 Å) bonds per nm², for the two new faces together.", "The slab is bare and stoichiometric. A learned potential (PET-OMat) chose its cut and starting positions, from which r²SCAN relaxed it. A reconstruction may have been missed, and no other thickness was tried.", "The remaining notes are on the crystal's structure and ground state.", "r²SCAN puts the magnetic metals Cr, Fe and Co too low in energy beside many of their compounds, so one that has been made can seem unstable, most of all where that element is among its competing phases.", "r²SCAN can give a metal moments that are too large, or that the real one lacks, and can choose the wrong order."], "caution": "The crystal's structure or ground state is in some doubt; see the notes after the results.", "structure": {"cell": {"a": 3.927, "c": 9.77}, "sites": [["Ca", "2a", 0, 0, 0], ["Co", "2c", 0, 0.5, 0.25], ["Ni", "2d", 0, 0.5, 0.75], ["Si", "4e", 0, 0, 0.3689]], "relaxed_in": "r²SCAN", "starting_structure": "a calculated one from the Open Quantum Materials Database", "slab": {"atoms": 60, "thickness_A": 14.7, "surface_cell": {"a": 5.55, "b": 11.11, "gamma": 90.0}}}, "values": {"surface_energy_J_per_m2": 1.42, "work_function_eV": 2.48, "tensile_surface_stress_averaged_over_directions_N_per_m": 0.4, "outer_atoms_move_out_from_slab_middle_A": {"Ca": -0.16}, "moment_within_spheres_of_topmost_atoms_μB": {"Co": 0.96}, "their_moment_within_spheres_in_the_crystal_μB": {"Co": 1.01}}, "ground_state": {"method": "r²SCAN", "program": "dft", "energy_above_hull_meV_per_atom": 2, "magnetic_order": "antiferromagnetic", "kind_of_order_is_decided_in_this_method": false}, "notes_on_the_results": {"notes": ["Another cut of this face gives 1.41 J/m², as the mean of its two sides.", "The remaining notes are on the crystal's structure and ground state.", "The magnetic order is undecided, since the lowest states are too close to rank with confidence."]}, "run_times": {"this_property": ["The learned potential PET-OMat, first guess at the structure, which DFT may not use (10 atoms): 7 s on 4 vCPUs (Intel Xeon).", "The learned potential PET-OMat, screening and relaxations of candidate slabs, 3 runs (at most 96 atoms): from 25 s (1 face) to 2.8 min (12 faces) on 16 vCPUs, summing to 4.7 min.", "r²SCAN relaxation in a fixed cell, 5 runs (spin-polarised, cell with vacuum): from 2.5 min (30 atoms, 49 k-points, 4 steps) to 6.0 min (30 atoms, 35 k-points, 5 steps) on 16 vCPUs, summing to 18 min.", "r²SCAN single point, 9 runs (spin-polarised): from 49 s (10 atoms, 1,400 k-points) to 8.3 min (50 atoms, 49 k-points, cell with vacuum) on 16 vCPUs, summing to 35 min.", "Together these used 15 vCPU-hours.", "These runs were for 5 cuts of its faces together."]}}